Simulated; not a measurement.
{"formula": "Y2FeRuO7", "space_group": "Imma", "property": "Mössbauer parameters", "of": {"nucleus": "99Ru"}, "method": {"name": "r²SCAN", "program": "dft", "known_error": "In our tests its isomer shifts missed 11 measured ones by 0.06 mm/s on average, of a range of 1.9."}, "notes": ["The parameters are for atoms at rest. Velocities are for the γ ray of 89.4 keV. They are calculated without the U, on the structure and in the magnetic order that r²SCAN+U gave. The coupling is eQVzz, for the excited level's tabulated quadrupole moment Q of +231 mb (Stone, IAEA, INDC(NDS)-0833, 2021).", "The hyperfine field rests on the calculated magnetic order, leaves out its orbital and dipolar parts, which can be as large, and isn't given as a value. In our tests on two oxides, with parallel spins, it was 0.9 and 2.9 times the measured one.", "The isomer shift is against Ru metal, from the density at the nucleus by a straight line that is fitted to the measured shifts of 11 sites. Four of those are complex ions, which we calculated in salts of our own choice. We haven't compared this nucleus's calculated couplings with measured ones.", "The gradients are those of the magnetic state, whose order, uneven filling of the orbitals or slight distortion can give a site a gradient or an asymmetry that the structure's symmetry forbids.", "The gradient at Ru depends on how its open d shell is filled, which spin–orbit coupling, left out here, can change. In our tests on four salts of Fe with nearly degenerate d orbitals, the splittings were mostly 1.6 to 3 times too large.", "The remaining notes are on the crystal's structure and ground state.", "r²SCAN+U can choose the wrong magnetic order, or give one to a crystal that really has none."], "caution": "The crystal's structure or ground state is in some doubt; see the notes after the results.", "values": {"sites": {"Ru": {"isomer_shift_mm_per_s": 0.03, "quadrupole_coupling_mm_per_s": 0.6, "Vzz_1e21_V_per_m2": 7.71, "asymmetry": 0.63, "Vzz_axis": "at 78° to its shortest bond (to O)", "contact_hyperfine_field_T": null}}}, "structure": {"cell": {"a": 7.118, "b": 7.208, "c": 10.143}, "sites": [["Y", "4a", 0, 0, 0], ["Y", "4c", 0.25, 0.25, 0.25], ["Fe", "4d", 0.25, 0.25, 0.75], ["Ru", "4b", 0, 0, 0.5], ["O", "4e", 0, 0.25, 0.1264], ["O", "4e", 0, 0.25, 0.4199], ["O", "4e", 0, 0.25, 0.84], ["O", "16j", 0.2019, 0.0368, 0.625]], "relaxed_in": "r²SCAN+U (U = 2.5 eV on Fe)", "starting_structure": "a guess, made by putting other elements into another crystal's structure, and relaxing or resizing it with learned potentials"}, "ground_state": {"method": "r²SCAN+U", "program": "dft", "energy_above_hull_meV_per_atom": 0, "magnetic_order": "ferrimagnetic"}, "notes_on_the_results": {"notes": ["At Ru the calculation gives a contact hyperfine field of +42.2 T, counted as positive along the crystal's net spin moment.", "By Löwdin's projections, Ru's d orbitals hold 5.96 electrons, and dxy + dx²−y² − (dxz + dyz)/2 − dz² is −0.09, with z along the axis of Vzz. These counts move charge from anions to cations, so they compare only between sites with like neighbours, and to about 0.03 electron. A positive imbalance makes Vzz more positive, but uneven p orbitals, which aren't counted, often outweigh it.", "The remaining notes are on the crystal's structure and ground state.", "The electrons with a U may settle in several states, and this is the lowest that a search found in this cell.", "The crystal comes out as a metal with its U, which suits insulators: a U favours moments, and an order of charges or orbitals that would open a gap can be missed.", "The ground state leaves out spin–orbit coupling, which is strong on Ru, and can change or remove the moments, and with them the order and any gap."]}, "run_times": {"this_property": ["r²SCAN single point (22 atoms, 48 k-points, spin-polarised): 41 s on 4 vCPUs (AMD EPYC).", "r²SCAN single point, 2 runs (22 atoms, 7×7×7 k-mesh, spin-polarised): 32 to 52 s each on 16 vCPUs (AMD EPYC).", "r²SCAN single point with electric field gradients, 2 runs (22 atoms, spin-polarised): 55 s (7×7×7 k-mesh) and 82 s (9×9×9 k-mesh) on 16 vCPUs (AMD EPYC).", "Together these used 62 vCPU-minutes."]}}